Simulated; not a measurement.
{"formula": "HfTiO4", "space_group": "P-1", "property": "point defect", "of": {"defect": "Ti on Hf's site"}, "method": {"name": "r²SCAN supercell at one k-point, searched from several starting structures in PBEsol, relaxed in VASP, given its energies by single points in our DFT code, corrected for its size, and set against HSE06's band edges, with VASP's changes of energy in a larger supercell of 192 atoms", "program": "VASP 6.6.1 for the supercells' structures, with our DFT code for their energies, our DFT code for the band edges and the permittivity, and pydefect 0.10.1 for the correction", "known_error": "This sort of defect wasn't checked systematically, but donors' levels deeper than 0.1 eV were 0.4 eV from measured ones on average, and anion vacancies' 0.6 eV; formation energies were 0.5 eV off for Schottky and Frenkel pairs, nearly all in halides, and a like calculation of neutral oxygen vacancies was 0.8 eV off; those tests had no larger supercell. All those tests but the oxygen vacancies' had VASP's energies for the supercells, and not our DFT code's. The cells weren't relaxed again in our DFT code, which would usually change the energies only slightly. A capture's relaxation and emission peak are more sensitive to that."}, "notes": ["Charges from +4 to −2 were calculated, in a supercell of 96 atoms whose images lie 10.7 Å apart. There, at one mean-value k-point, away from Γ, VASP relaxed 71 defect structures with PBEsol, and then, with r²SCAN, the best at each charge that the defect held. A relaxation stops, often at its first step in the second functional, once it is predicted to gain under 4 meV more in the first or 8 meV in the second, and that gain is counted. One that runs out of steps may have up to 50 meV left. The size correction (after Kumagai and Oba) uses a static permittivity of 18 to 30 by axis.", "Where Ti has a partly filled d or f shell, its levels are less sure, since r²SCAN misplaces such a shell.", "The remaining notes are on the crystal's structure and ground state.", "In a wide-gap oxide of Ti, V, Nb, Ta, Mo or W, the gap in r²SCAN is typically 0 to 15% below the measured edge of absorption, by our tests."], "caution": "Some of these results are doubtful; see the notes after them.", "structure": {"cell": {"a": 4.88, "b": 5.021, "c": 5.354, "alpha": 94.65, "beta": 92.22, "gamma": 94.22}, "sites": [["Hf", "2i", 0.0248, 0.2801, 0.2184], ["Ti", "2i", 0.473, 0.2427, 0.6911], ["O", "2i", 0.218, 0.0831, 0.8826], ["O", "2i", 0.2474, 0.5915, 0.0779], ["O", "2i", 0.2557, 0.524, 0.5628], ["O", "2i", 0.291, 0.0434, 0.3849]], "relaxed_in": "r²SCAN", "starting_structure": "an ordered model of a disordered alloy, made by putting other elements into a structure from the Materials Project or the Crystallography Open Database and relaxing it with the learned potential PET-OMat"}, "values": {"host_band_gap_eV": 4.92, "stable_charges": null, "transition_levels": [{"charges": "+3/+2", "above_valence_band_eV": 0.59, "below_conduction_band_eV": 4.33}, {"charges": "+2/0", "above_valence_band_eV": 0.94, "below_conduction_band_eV": 3.98}, {"charges": "0/-1", "above_valence_band_eV": 4.01, "below_conduction_band_eV": 0.9}], "formation_energy_with_fermi_level_at_valence_band_top_eV": {"+3": -2.02, "+2": -1.44, "0": 0.44, "-1": 4.45}, "formation_energy_with_fermi_level_in_mid_gap_eV": 0.44, "growth_for_these_energies": {"favours_the_defect": "most", "chemical_potentials_from_elements_at_0_K_eV": {"Ti": -1.95, "Hf": -3.38}, "in_equilibrium_with": ["the phases into which the crystal would decompose, in its place", "solid HfO₂ from the Materials Project", "solid TiO₂ from the Materials Project"]}, "unpaired_electrons": {"+3": 1, "+2": 0, "0": 0, "-1": 1}, "capture_of_a_carrier": {"charge_before": -1, "captures": "hole", "zero_phonon_line_eV": 4.01, "relaxation_energy_eV": null, "mean_phonon_energy_meV": null, "huang_rhys_factor": null, "classical_barrier_to_nonradiative_capture_eV": null, "emission_peak_if_radiative_eV": null, "emission_width_at_300_K_eV": null}}, "ground_state": {"method": "r²SCAN", "program": "our DFT code", "energy_above_hull_meV_per_atom": 16, "magnetic_order": "none"}, "notes_on_the_results": {"notes": ["Aligned by the mean electrostatic potential, HSE06's valence-band top lies 0.67 eV below r²SCAN's, and its conduction-band bottom 0.63 eV above r²SCAN's, whose gap is 3.61 eV with the supercell's settings. These values leave out spin–orbit coupling, which hardly changes the ground state's gap. Unless it is said below, a deep level stays put while those edges move, so its depth changes by that edge's shift.", "The formation energies and levels are from single points in our DFT code with r²SCAN, at the same k-point, on the structures that VASP relaxed: the perfect cell's and the defect's at charges of +4, +3, +2, 0, −1 and −2, and also as the trapped hole distorts it. The elements' energies are our DFT code's too, as the chemical potentials are. The structures, the spins, the orbitals that decide which states count, the changes in the larger supercell and the relaxation that follows a capture are VASP's. So are r²SCAN's own gap and band edges above, and the energy by which the perfect crystal traps a carrier, which therefore compares only roughly with the energies here.", "With r²SCAN, VASP also relaxed the states that are stable or nearly so in a larger supercell, of 192 atoms whose images lie 13.5 Å apart, and corrected them likewise. That changed their energies by +0.22 eV at +3, +0.11 eV at +2, +0.02 eV at +1 with the hole trapped, −0.01 eV at 0 and 0.00 eV at −1. The results include those changes, while the structures, the relaxation that follows a capture and the energy of any state that wasn't run there are the first cell's. Counting from the valence-band top, the first cell alone gave (+3/+2) at 0.70 eV; (+2/0) at 0.99 eV; (0/−1) at 4.00 eV; (−1/−2) at 4.46 eV. Not all of that is settled. A still larger cell might move (+3/+2) by up to as much again, either way.", "Not every state passed its checks in the larger supercell: at a charge of −2, a carrier that was held in the first cell didn't stay localised there. So that cell gives no settled energy at a charge of −2. Any figure for that charge is only rough, and takes its change from the nearest states that passed, as 0.00 eV at −2. That leaves the list of stable charges and the level (−1/−2) unsettled.", "At so high a charge as +3, a cell of twice the volume isn't known to be more accurate than the first, so what rests on its change there is less sure.", "The level (+2/0) takes more than one electron at once (negative U), and there the charge +1 lies 0.28 eV higher with its hole self-trapped (and its self-interaction taken out).", "At a charge of 0, it has 6 O at 1.92 to 2.24 Å, where Hf had 7 O at 2.05 to 2.33 Å (of which 1 O is now 2.65 Å away). At a charge of −1, with one unpaired electron and 62% of the atoms' spin on one Ti, it has 6 O at 1.99 to 2.19 Å, where Hf had 7 O at 2.05 to 2.33 Å (of which 1 O is now 2.66 Å away). At a charge of +2, it has 6 O at 1.92 to 2.07 Å, where Hf had 7 O at 2.05 to 2.33 Å (of which 1 O is now 2.78 Å away), and lies 0.4 Å off the site, and one O atom has moved 1.0 Å off its site, and two O have formed a bond of 1.51 Å. At a charge of −2, with two unpaired electrons and 35% of the atoms' spin on one Ti, it has 6 O at 1.99 to 2.20 Å, where Hf had 7 O at 2.05 to 2.33 Å (of which 1 O is now 2.56 Å away). At a charge of +3, with one unpaired electron and 72% of the atoms' spin on two O, it has 6 O at 1.85 to 2.22 Å, where Hf had 7 O at 2.05 to 2.33 Å (of which 1 O is now 2.90 Å away), and lies 0.6 Å off the site, and one O atom has moved 1.1 Å off its site, and two O have formed a bond of 1.36 Å.", "These energies put the crystal 16 meV per atom above its competing phases of other formulas, which is within the functional's error, so it is taken as level with them, which narrows the chemical potentials' range or fixes them.", "At a charge of −1 the defect can capture a hole from the valence-band top, which frees 4.01 eV. The energy that the atoms then give to phonons is too sensitive to the small forces that were left on the initial structure, so it isn't given, and nor is what follows from it. Any error in HSE06's gap passes into these energies. Transitions within Ti's own d or f shells weren't calculated. The hole is taken from its band's edge, though by this method it first traps itself in this crystal, by 0.48 eV, which would lower the zero-phonon line by as much.", "This method gives each carrier all of its band edge's move from r²SCAN to HSE06, or none of it, though a carrier may really take a part. Carriers that several atoms near the defect share, or that spread widely only in the larger supercell, are given none, which may leave the calculated state too low at a charge of +3 and −2. So the energy at a charge of −2 turns on that, and isn't settled. That leaves the same results unsettled.", "At a charge of −2, but for the move of the conduction-band bottom to HSE06's, electrons are bound hardly more deeply than in the perfect crystal, if at all, and may lie on the host. So that charge isn't counted. Whether a charge more negative than −1 is stable isn't known, since that turns on an energy that this method can't give.", "These numbers aren't settled, and are only for information. The charges that came out stable are +3, +2, 0, −1 and −2. With the Fermi level at the valence-band top, the formation energy came out at 8.90 eV at a charge of −2. Counted from the valence-band top, the runs put the level (−1/−2) at 4.46 eV.", "With the Fermi level at the valence-band top, the formation energy is −0.22 eV at a charge of +1. By these runs that charge is never stable.", "O₂ is taken as no richer than at 1000 K and 1 bar, and all else is at 0 K. With the Fermi level less than 0.72 eV above the valence-band top, or less than 0.47 eV below the conduction-band bottom, its energy is below zero, so it would form until it had pushed the Fermi level back.", "The level (+3/+2) lies inside r²SCAN's own valence band, and would leave the gap if it moved with that edge to HSE06's. By this method, but for the move of the valence-band top to HSE06's, the last hole at a charge of +3 and +2 is bound hardly more deeply, if at all, than one that traps itself in the perfect crystal, which gains 0.48 eV with its self-interaction avoided. So it may belong or pass to the host, and those charges may not be stable. Each charge's spin was chosen at a k-point that splits degenerate levels, and in PBEsol unless another came close there, so a higher one may be the true one. An electron that might trap itself beside it wasn't sought. This Ti has no valence electron left to give once the defect's charge is 0, so at +2 the further holes are on the host's atoms. Only the nearest neighbours are listed, so longer bonds may be left out. In such a compound of Ti, HSE06's gap may be too wide as well as too narrow, and the levels' depths err with it. The edges' error also passes into the formation energies of charged states, and of those with a shallow or localised carrier."]}, "run_times": {"this_property": ["Our DFT code, r²SCAN single point, 9 runs: from 9 s (12 atoms, 80 k-points) to 73 s (96 atoms, 1 k-point, spin-polarised, charged cell) on 4 vCPUs (Intel Xeon), summing to 7.3 min.", "Our DFT code, HSE06 single point with band energies (12 atoms, 48 k-points, bands at 8 k-points): 93 s on 16 vCPUs (AMD EPYC).", "Our DFT code, r²SCAN single point with band energies, 2 runs (12 atoms, 160 k-points): 17 s (bands at 4 k-points) and 17 s (bands at 18 k-points) on 4 vCPUs (Intel Xeon).", "Our DFT code, r²SCAN DFPT Γ-point phonons, permittivity and Born charges with their ground state (12 atoms, 80 k-points, further k-points of its own for the field's response): 1.7 min on 4 vCPUs (Intel Xeon Platinum 8488C).", "pydefect, finite-size charge corrections, 87 runs: 2 to 6 s each on 4 vCPUs, summing to 3.4 min.", "Its runs, timed or not, include those on the perfect crystal, and any on an element, but not those behind its hull of competing phases."]}}